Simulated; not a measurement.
{"formula": "SrZnOS", "space_group": "P2_12_12_1", "property": "band gap", "method": {"name": "HSE06, without phonons or spin–orbit coupling, but for the values that name the coupling", "program": "dft", "known_error": "In our tests on 150 semiconductors to which it gave 1 to 4 eV, HSE06 missed the measured gap by 0.3 eV on average, and was up to about 1 eV too narrow in ionic ones."}, "structure": {"cell": {"a": 5.942, "b": 6.692, "c": 7.617}, "sites": [["Sr", "4a", 0.0978, 0.022, 0.1415], ["Zn", "4a", 0.0777, 0.6616, 0.8882], ["O", "4a", 0.1334, 0.208, 0.4156], ["S", "4a", 0.1126, 0.3186, 0.8473]], "relaxed_in": "r²SCAN", "starting_structure": "a calculated one from the Open Quantum Materials Database"}, "values": {"band_gap_eV": 3.97, "gap_type": "direct", "valence_top_at": "Γ", "conduction_bottom_at": "Γ", "least_direct_gap_eV": 3.97, "band_gap_with_spin_orbit_eV": 3.96}, "ground_state": {"method": "r²SCAN", "program": "dft", "energy_above_hull_meV_per_atom": 42, "band_gap_eV": 3.25, "magnetic_order": "none"}, "notes_on_the_results": {"notes": ["The gap with spin–orbit coupling is HSE06's, less the 0.01 eV that the coupling takes from the gap in r²SCAN on this structure.", "The remaining notes are on the crystal's structure and ground state.", "The crystal lies 42 meV per atom above another structure of this formula, one from OQMD in space group P6_3mc."]}, "run_times": {"this_property": ["HSE06 single point with band energies (16 atoms, 24 k-points, bands at 4 k-points): 27 s on 16 vCPUs (Intel Xeon).", "r²SCAN+SOC single point with band energies (16 atoms, 36 k-points, with a search for the band edges over many further k-points): 2.0 min on 16 vCPUs (Intel Xeon).", "Together these used 39 vCPU-minutes.", "Of these, the runs added for a study of the band edges with spin–orbit coupling (methods run: r²SCAN+SOC) used 32 vCPU-minutes.", "A calculation may also rest on runs that weren't added for it."]}}